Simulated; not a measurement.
{"formula": "Sr3Se2I2", "space_group": "C2/m", "property": "refractive index and optical absorption", "method": {"name": "r²SCAN+rVV10 by independent particles, moved to HSE06's gap, without excitons, local fields, phonons or spin–orbit coupling", "program": "dft", "known_error": "In our tests on 54 crystals with direct gaps over 1.2 eV, it missed the refractive index measured below the gap by 3% on average, while Abbe numbers were about a quarter too high, and absorption near the edge was often only half the measured."}, "notes": ["If p, d or f levels of I form a band edge, spin–orbit coupling mixes them, which can brighten a weak or forbidden transition, though not one that parity forbids, and can shrink the spread between polarisations.", "The onsets share the error of HSE06's gap. In our tests on 150 semiconductors to which it gave 1 to 4 eV, HSE06 missed the measured gap by 0.3 eV on average, and was up to about 1 eV too narrow in ionic ones.", "Coordinates of k are in the reciprocal axes of the conventional cell.", "The remaining notes are on the crystal's structure and ground state.", "The gap in r²SCAN+rVV10 is typically 20 to 30% too narrow, by our tests.", "With spin–orbit coupling a gap in r²SCAN+rVV10 is usually too narrow, so it needn't be nearer the real one than the gap without."], "caution": "Some of these results are doubtful; see the notes after them.", "values": {"refractive_index_at_long_wavelengths": 2.0, "electronic_permittivity": 4.0, "refractive_index_at_589_nm": 2.07, "refractive_index_at_589_nm_by_polarisation": {"at 42° from c": 2.06, "at 34° from a": 2.08, "along b": 2.08}, "birefringence_at_long_wavelengths": 0.019, "birefringence_at_589_nm": 0.026, "abbe_number": 19, "onset_of_direct_absorption_at_1_per_μm_eV": 4.03, "onset_above_band_gap_eV": 0.41, "onset_of_direct_absorption_at_10_per_μm_eV": 4.25, "direct_absorption_at_589_nm_per_μm": 0, "efficiency_of_an_ideal_solar_cell_0.5_μm_thick_by_direct_absorption_percent": 0.0}, "structure": {"cell": {"a": 14.841, "b": 4.422, "c": 8.124, "beta": 98.16}, "sites": [["Sr", "2a", 0, 0, 0], ["Sr", "4i", 0.2373, 0, 0.7697], ["Se", "4i", 0.3713, 0, 0.0935], ["I", "4i", 0.1249, 0, 0.3813]], "relaxed_in": "r²SCAN+rVV10", "starting_structure": "a calculated one from the Alexandria database"}, "ground_state": {"method": "r²SCAN+rVV10", "program": "dft", "energy_above_hull_meV_per_atom": 61, "magnetic_order": "none"}, "notes_on_the_results": {"notes": ["Every transition is moved up by 0.52 eV, which makes the least direct gap 3.87 eV, as in HSE06. The band gap in HSE06 is 3.62 eV, and without phonons nothing is absorbed between the two.", "The transition across r²SCAN+rVV10's least direct gap, at the zone-boundary point k = (1, 0, 0), is forbidden or nearly so: its Kane energy 2|p|²/m is under 0.01 eV. The first transition at that point whose mean Kane energy is 1 eV or more lies 0.18 eV higher.", "Some polarisation reaches 1 per μm at 4.01 eV, and at 4.42 eV all of them do, a spread of 0.41 eV. The first polarisation lies along b and the last at 30° from c, 90° apart.", "Up to 11 eV, the mean ε₂, smoothed by 0.1 eV, has a peak of 6.2 at 7.0 eV.", "Spin–orbit coupling, which is left out, narrows the least direct gap by 0.07 eV, and may move the onsets by as much."]}, "run_times": {"this_property": ["HSE06 single point with band energies (7 atoms, 30 k-points, bands at 6 k-points): 10 s on 16 vCPUs (AMD EPYC).", "r²SCAN+rVV10 single point with independent-particle optics (7 atoms, 80 k-points, 40-point k-mesh for the optics, 108 bands, k·p interpolation between the k-points): 83 s on 4 vCPUs (Intel Xeon).", "r²SCAN+rVV10 single point with independent-particle optics (7 atoms, 80 k-points, 1 k-point for the optics, 34 empty bands): 41 s on 4 vCPUs (Intel Xeon).", "Together these used 11 vCPU-minutes."]}}